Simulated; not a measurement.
{"formula": "KMgPuCl6", "space_group": "P-31c", "property": "refractive index and optical absorption", "method": {"name": "r²SCAN+rVV10 by independent particles, moved to HSE06's gap, without excitons, local fields, phonons or spin–orbit coupling", "program": "dft", "known_error": "We have no test on magnets, and in our tests on 54 other crystals with direct gaps over 1.2 eV, it missed the refractive index measured below the gap by 3% on average."}, "notes": ["Spin–orbit coupling, which is left out, splits a partly filled f shell, and may change the gap and this spectrum markedly.", "The onsets share the error of HSE06's gap. We have no test on such magnets, and in our tests on four magnetic dioxides of actinides HSE06 missed the measured gap by 0.3 eV on average.", "The remaining notes are on the crystal's structure and ground state.", "A partly filled 5f shell has several states in r²SCAN, and a calculation can end in one that is up to 0.1 eV per atom above the lowest, with another gap and another ranking of the magnetic orders.", "r²SCAN puts the filled 5f levels of plutonium too high and the empty ones too low, so the real gap may be much wider than r²SCAN's, as it was by 1.5 to 2 eV in our tests of three dioxides.", "With spin–orbit coupling a gap in r²SCAN+rVV10 is usually too narrow, so it needn't be nearer the real one than the gap without.", "r²SCAN+rVV10 can choose the wrong magnetic order, or give one to a crystal that really has none."], "caution": "Some of these results are doubtful; see the notes after them.", "structure": {"cell": {"a": 6.846, "c": 12.917}, "sites": [["K", "2b", 0, 0, 0], ["Mg", "2c", "1/3", "2/3", 0.25], ["Pu", "2d", "2/3", "1/3", 0.25], ["Cl", "12i", 0.0242, 0.3799, 0.1373]], "relaxed_in": "r²SCAN+rVV10", "starting_structure": "a calculated one from the Alexandria database"}, "values": {"refractive_index_at_long_wavelengths": 1.62, "electronic_permittivity": 2.62, "refractive_index_at_589_nm": 1.64, "refractive_index_at_589_nm_by_polarisation": {"across c": 1.65, "along c": 1.61}, "birefringence_at_long_wavelengths": 0.033, "birefringence_at_589_nm": 0.035, "abbe_number": 55, "onset_of_direct_absorption_at_1_per_μm_eV": 5.94, "onset_above_band_gap_eV": 2.31, "onset_of_direct_absorption_at_10_per_μm_eV": 6.26, "direct_absorption_at_589_nm_per_μm": 0, "efficiency_of_an_ideal_solar_cell_0.5_μm_thick_by_direct_absorption_percent": 0.1}, "ground_state": {"method": "r²SCAN+rVV10", "program": "dft", "energy_above_hull_meV_per_atom": 49, "magnetic_order": "ferromagnetic", "kind_of_order_is_decided_in_this_method": false}, "notes_on_the_results": {"notes": ["Every transition is moved up by 2.56 eV, which makes the least direct gap 3.67 eV, as in HSE06. The band gap in HSE06 is 3.62 eV, and without phonons nothing is absorbed between the two.", "The transition across r²SCAN+rVV10's least direct gap, at M, is forbidden or nearly so: its Kane energy 2|p|²/m is under 0.01 eV. No transition at that point up to 3.0 eV higher has a mean Kane energy of 1 eV.", "Direct absorption that is under 1 per μm, but can still matter in a thick piece, begins at the least direct gap of 3.67 eV.", "Some polarisation reaches 1 per μm at 4.00 eV, but from 4.05 to 5.92 eV none does, and only at 5.95 eV do they all. In between, the strongest absorption falls back to 0.00 per μm, at 4.84 eV.", "Up to 11 eV, the mean ε₂, smoothed by 0.1 eV, has peaks of 1.0 at 6.5 eV, 0.71 at 8.3 eV, 2.2 at 9.5 eV and 2.4 at 10.5 eV.", "The shift exceeds the gap that it corrects, so the strength of the absorption near the edge is uncertain. Where that absorption is strong, the index is uncertain too, even at long wavelengths. In a magnet one shift for all transitions is crude, and those within an ion's own shell, which colour many such crystals, are missing. Its magnetic order, with its orbitals, has less symmetry than the given structure, and so adds to any difference between polarisations. Domains, or warmth, would average that part out. With Pu, spin–orbit coupling could lower the edge by anything from almost nothing to about 1.2 eV, and no value from this spectrum is corrected for that. If p, d or f levels of Pu form a band edge, spin–orbit coupling mixes them, which can brighten a weak or forbidden transition, though not one that parity forbids, and can shrink the spread between polarisations. r²SCAN+rVV10 misplaces the f levels of Pu, so the transitions from or to them are unreliable.", "A weaker band lies below the main absorption, and the onset at 1 per μm may be either's.", "The remaining notes are on the crystal's structure and ground state.", "The ground state's moments on plutonium are the spins alone, without the orbital moments that spin–orbit coupling brings. The real moments on plutonium, and their order, may be quite different, or they may vanish.", "The magnetic order is undecided, since the lowest states are too close to rank with confidence.", "A distortion to a lower symmetry strains the crystal by up to 0.2% and shifts atoms by up to 0.02 Å, which is averaged out in the structure that is given."]}, "run_times": {"this_property": ["HSE06 single point with band energies (18 atoms, 18 k-points, bands at 4 k-points, spin-polarised): 14 min on 16 vCPUs (Intel Xeon).", "HSE06 single point with band energies (18 atoms, 18 k-points, bands at 4 k-points, spin-polarised): 20 min on 32 vCPUs (Intel Xeon).", "PBEsol+U single point, 2 runs (18 atoms, 9 k-points, spin-polarised): 22 to 27 s each on 4 vCPUs (Intel Xeon).", "PBEsol+U search for the lowest filling of the orbitals (18 atoms, 9 k-points, spin-polarised, light settings): 3.4 min on 4 vCPUs (Intel Xeon).", "r²SCAN+rVV10 single point with independent-particle optics, 2 runs (18 atoms, 75 k-points, spin-polarised): 90 s (1 k-point for the optics, 53 empty bands) and 22 min (117 empty bands, k·p interpolation between the k-points) on 16 vCPUs (Intel Xeon).", "Together these used 21 vCPU-hours."]}}